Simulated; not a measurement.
{"formula": "Ca2FeAl2Si3O12(OH)", "space_group": "P2_1/m", "property": "effective masses", "method": {"name": "r²SCAN+U without spin–orbit coupling or phonons, as the bare bands' conductivity masses, averaged over each edge's carriers at 300 K", "program": "The DFT code and BoltzTraP2 26.3.1"}, "notes": ["A carrier's mass is the harmonic mean over directions.", "The distance to the next band is the least at one k-point, among the states within 0.1 eV of the edge.", "The moments are held in their order, which a real crystal may have lost at 300 K. Another order, even of nearly the same energy, can halve or double a heavy mass.", "Values are capped at 50 mₑ. A heavier mass is only rough, and the interpolation's noise can make it far too light.", "These masses can depend strongly on the U, and with the same U two codes differed by a quarter in one of our tests. Real carriers in such a crystal may hop as small polarons, which are left out.", "The remaining notes are on the crystal's structure and ground state.", "In our tests on oxides, the gap in r²SCAN with a U missed measured ones by 0.5 eV on average, and was about as often too wide as too narrow.", "r²SCAN+U can choose the wrong magnetic order, or give one to a crystal that really has none."], "caution": "Some of these results are doubtful; see the notes after them.", "values": {"electron_mass_mₑ": "over 50", "electron_masses_by_direction_mₑ": {"along b": "over 50", "at 19° from a": "over 50", "at 19° from the normal to the ab plane": "over 50"}, "electron_density_of_states_mass_mₑ": 28, "effective_density_of_conduction_states_at_300_K_per_cm3": 3.8e+21, "distance_to_the_next_conduction_band_of_its_spin_eV": 0.0, "hole_mass_mₑ": 19, "hole_masses_by_direction_mₑ": {"at 3° from [101]": 8.0, "at 11° from [10−1]": 36, "along b": "over 50"}, "hole_density_of_states_mass_mₑ": 8.7, "effective_density_of_valence_states_at_300_K_per_cm3": 6.5e+20, "distance_to_the_next_valence_band_of_its_spin_eV": 0.13}, "structure": {"cell": {"a": 8.909, "b": 5.651, "c": 10.154, "beta": 115.4}, "sites": [["Ca", "2e", 0.2467, 0.25, 0.3506], ["Ca", "2e", 0.3945, 0.25, 0.0743], ["Fe", "2e", 0.2951, 0.25, 0.7247], ["Al", "2a", 0, 0, 0], ["Al", "2c", 0, 0, 0.5], ["H", "2e", 0.0562, 0.25, 0.8269], ["Si", "2e", 0.6605, 0.25, 0.4521], ["Si", "2e", 0.6862, 0.25, 0.7742], ["Si", "2e", 0.8158, 0.25, 0.1806], ["O", "2e", 0.0515, 0.25, 0.6285], ["O", "2e", 0.0858, 0.25, 0.9311], ["O", "2e", 0.486, 0.25, 0.3164], ["O", "2e", 0.5309, 0.25, 0.8137], ["O", "2e", 0.6211, 0.25, 0.5964], ["O", "2e", 0.9302, 0.25, 0.09], ["O", "2e", 0.9574, 0.25, 0.3537], ["O", "4f", 0.2019, 0.5143, 0.1636], ["O", "4f", 0.2329, 0.507, 0.5392], ["O", "4f", 0.3051, 0.5191, 0.8573]], "relaxed_in": "r²SCAN+U (U = 2.5 eV on Fe)", "starting_structure": "a calculated one from the Materials Project"}, "ground_state": {"method": "r²SCAN+U", "program": "dft", "energy_above_hull_meV_per_atom": 0, "magnetic_order": "antiferromagnetic"}, "notes_on_the_results": {"notes": ["Electrons: 730 mₑ along b, 18000 at 19° from a and 26000 at 19° from the normal to the ab plane, with a harmonic mean of 2000. Their density-of-states mass, with all bands and valleys, is 28.4 mₑ. Two bands of one spin meet at the edge.", "Holes: 7.98 mₑ at 3° from [101], 36.3 at 11° from [10−1] and 570 along b, with a harmonic mean of 19.4. Their density-of-states mass, with all bands and valleys, is 8.72 mₑ. At the edge's own wavevector, the next band of its spin lies 0.30 eV lower. Among the states within 0.1 eV of the edge, that vertical distance falls to about 0.13 eV.", "The magnetic cell is twice as large as the crystal's primitive cell. That folds the bands, so the next band can be the same one, brought from another wavevector."], "on_the_method": {"known_error": "We have no test on magnets or on bands as narrow as its electrons' and holes', whose masses depend strongly on the functional and the U, and whose real carriers often hop as small polarons."}}, "run_times": {"this_property": ["r²SCAN+U single point with band energies, 6 runs (88 atoms, 48 k-points, spin-polarised): from 2.9 min (bands at 37 k-points) to 8.7 min (bands at 160 k-points) on 16 vCPUs (AMD EPYC), summing to 36 min.", "BoltzTraP2, band interpolation and Boltzmann transport (88 atoms, 18 bands, 84 irreducible k-points): 5 s on 4 vCPUs (AMD EPYC).", "Together these used 9.6 vCPU-hours."]}}